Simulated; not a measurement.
{"material": "H-MoSeTe (Se–Mo–Te from the bottom) on H-MoSeTe (Te–Mo–Se from the bottom), antiparallel", "series": ["One layer on H-MoSeTe (Te–Mo–Se from the bottom), antiparallel, on a common lattice: the upper layer changes", "H-MoSeTe (Se–Mo–Te from the bottom) on one layer, antiparallel, on a common lattice: the lower layer changes", "Bilayers of one compound, trigonal prismatic (H), with a centre of inversion: the compound changes"], "method": "Plane-wave PAW DFT in VASP, with static nuclei and a dipole correction, for a free-standing stack. It's relaxed in r²SCAN+rVV10 at 380 eV and 12×12 k-points, and again in each of rev-vdW-DF2, optB86b-vdW and LDA, on that method's own lattice. The lattice is the lone layer's. HSE06-D3(BJ) gives single points on the r²SCAN+rVV10 structures, at 350 eV and 9×9 k-points. Levels are generalised Kohn–Sham ones, on the mesh and the lines of symmetry, or for HSE06 on its mesh and at the main method's edges and valleys. Spin–orbit coupling is left out unless it's named, and starts with spin were tried in r²SCAN+rVV10. Each layer's type of structure is assumed, and it may never have been made in that form. The whole upper layer is shifted along the cell's long diagonal, and at each shift only its mean place in the plane is held. Each stacking keeps its symmetry, which in the hollows is threefold. Barriers and stresses are read from a Fourier series through those energies and slopes. Real bilayers switch by moving their walls, so the barrier gives no coercive field. The FFT grids are set by hand, so that compared runs share them, and VASP warns wherever one is under its accurate size.", "definitions": "In the eclipsed stacking the facing anions lie over each other, and the hollow ones are a third and two thirds of the cell's long diagonal from it. A stacking's letters are its planes' sites from the bottom, with capitals for the anions and a space between layers. Two layers are parallel if the sites run the same way from the first plane of each to its second. The binding energy is against the layers alone on the same lattice, per area of one interface, and a spacing is between the facing planes of atoms.", "known_errors": ["Against measurements, r²SCAN+rVV10's mean absolute error, as a share of their mean, is 16% for the steps of BN's and four dichalcogenides' parallel stacks of 2 to 6 layers (chiefly Wang et al., arXiv:2108.07659, and Cao et al., arXiv:2407.20303; 14 values, mostly too low; 18% in changes between like cases, with 13 of 16 the right way; mark met); 2.8% for a BN bilayer's steps up to 1.7 GPa (arXiv:2609.30491; 5 values, mostly too high; 13% in changes between like cases, with 10 of 10 the right way; mark met); 6% for the splittings at K between the layers of WSe₂ (2 values; 36% in changes between like cases, with 1 of 1 the right way; mark met); 7% for bilayers' shear modes (10 values, mostly too low; 29% in changes between like cases, with 4 of 4 the right way; mark met); 6% for their breathing modes (7 values, mostly too low; 48% in changes between like cases, with 5 of 5 the right way; mark met); 51% for a shear wall's width in WS₂ (Weston et al., arXiv:1911.12664, who don't define it; 1 value, too high; mark missed); 0.3% for hexagonal layers' lattice constants, against their bulk crystals' (11 values, mostly too high; 2.2% in changes between like cases, with 53 of 53 the right way; mark met); 1.6% for the distances between layers' middles, against their bulk crystals' (13 values, mostly too high; 3.4% in changes between like cases, with 67 of 67 the right way; mark met). The marks are our own, and were set beforehand.", "Barriers and binding energies weren't checked against measurements. In an early sample of these bilayers, the bridge's energy differs from the RPA's by 6% (40 cases, and 30% at worst) in r²SCAN+rVV10, and by 77% (40 cases, mostly above, and 124% at worst) in HSE06-D3(BJ). Neither the RPA nor HSE06-D3(BJ) has its own spacings, on which that energy depends steeply.", "The LDA has no long-range dispersion. Its binding energies in an early sample of bilayers differ from r²SCAN+rVV10's by 34% (144 cases, mostly below, and 50% at worst).", "In an early sample, Quantum ESPRESSO differs from VASP by 7% (47 cases, mostly below, and at worst −9.9 against +1.9 mV) in the step, and 11% (56 cases, mostly below, and 18% at worst) in the bridge's energy. Each such percentage is the sum of the differences' sizes over the sum of the values'. A later case can differ by more than the sample's worst.", "A Janus layer's own step differs between the codes through Quantum ESPRESSO's potentials, which were made for PBE. In one MoSSe layer its step is 11% under VASP's with PseudoDojo's and 5% over with SG15's, while harder potentials move VASP's by under 2%.", "Band edges and gaps weren't checked against measurements. These methods' gaps, HSE06's included, are usually under a free layer's quasiparticle gap."], "layers_from_the_bottom": [{"layer": "H-MoSeTe (Te–Mo–Se from the bottom)", "structure": "trigonal prismatic (H)", "r²SCAN+rVV10": {"own_lattice_constant_A": 3.418, "strain_percent": 0.0, "size_of_its_own_step_V": 0.788}}, {"layer": "H-MoSeTe (Se–Mo–Te from the bottom)", "structure": "trigonal prismatic (H)", "r²SCAN+rVV10": {"own_lattice_constant_A": 3.418, "strain_percent": 0.0, "size_of_its_own_step_V": 0.788}}], "symmetry": "The pair has a centre of inversion at every shift, so no stacking has a dipole, and it isn't a sliding ferroelectric.", "lattice_constant_A": {"r²SCAN+rVV10": 3.418, "rev-vdW-DF2": 3.409, "optB86b-vdW": 3.405, "LDA": 3.355}, "binding_energy_in_the_lower_hollow_meV_per_A2": {"r²SCAN+rVV10": 21.66, "LDA": 14.13}, "stackings": {"first hollow": {"sites": "AbA BaB", "spacing_A": {"r²SCAN+rVV10": 3.211, "rev-vdW-DF2": 3.123, "optB86b-vdW": 3.133, "LDA": 3.012}, "upward_force_left_on_the_upper_layer_eV_per_A_per_cell": {"HSE06-D3(BJ)": -0.158}, "shear_mode_of_rigid_layers_per_cm": {"r²SCAN+rVV10": 14.9, "optB86b-vdW": 15.5, "LDA": 17.3}, "breathing_mode_of_rigid_layers_per_cm": {"r²SCAN+rVV10": 28.3, "rev-vdW-DF2": 29.5, "optB86b-vdW": 29.1, "LDA": 31.1}, "gap_eV": {"r²SCAN+rVV10": 0.827, "rev-vdW-DF2": 0.659, "rev-vdW-DF2 with spin–orbit coupling": 0.66, "optB86b-vdW": 0.682, "LDA": 0.539, "HSE06": 1.189}, "valence_and_conduction_edges_against_the_vacuum_above_eV": {"r²SCAN+rVV10": [-4.399, -3.572], "rev-vdW-DF2": [-4.421, -3.761], "rev-vdW-DF2 with spin–orbit coupling": [-4.405, -3.745], "optB86b-vdW": [-4.389, -3.707], "LDA": [-4.345, -3.805], "HSE06": [-4.555, -3.366]}, "their_places": {"r²SCAN+rVV10": ["Γ, with 50% and 50% on the layers from the bottom", "K, with 50% and 50% on the layers from the bottom"], "rev-vdW-DF2 with spin–orbit coupling": ["Γ, with 50% and 50% on the layers from the bottom", "0.55 of the way from Γ to K, with 50% and 50% on the layers from the bottom"], "HSE06": ["Γ, with 50% and 50% on the layers from the bottom", "K, with 50% and 50% on the layers from the bottom"]}}, "second hollow": {"sites": "AbA CbC", "energy_over_the_first_hollow_meV_per_cell": {"r²SCAN+rVV10": 9.7, "LDA": 14.49, "HSE06-D3(BJ)": 4.71}, "spacing_A": {"r²SCAN+rVV10": 3.194, "rev-vdW-DF2": 3.086, "optB86b-vdW": 3.106, "LDA": 2.957}, "upward_force_left_on_the_upper_layer_eV_per_A_per_cell": {"HSE06-D3(BJ)": -0.155}, "shear_mode_of_rigid_layers_per_cm": {"r²SCAN+rVV10": 14.1, "optB86b-vdW": 15.1, "LDA": 17.2}, "breathing_mode_of_rigid_layers_per_cm": {"r²SCAN+rVV10": 25.1, "rev-vdW-DF2": 25.9, "optB86b-vdW": 25.4, "LDA": 25.9}, "gap_eV": {"r²SCAN+rVV10": 0.78, "rev-vdW-DF2": 0.609, "rev-vdW-DF2 with spin–orbit coupling": 0.61, "optB86b-vdW": 0.64, "LDA": 0.465, "HSE06": 1.14}, "valence_and_conduction_edges_against_the_vacuum_above_eV": {"r²SCAN+rVV10": [-4.36, -3.58], "rev-vdW-DF2": [-4.361, -3.752], "rev-vdW-DF2 with spin–orbit coupling": [-4.346, -3.736], "optB86b-vdW": [-4.339, -3.699], "LDA": [-4.254, -3.789], "HSE06": [-4.514, -3.374]}, "their_places": {"r²SCAN+rVV10": ["Γ, with 50% and 50% on the layers from the bottom", "K, with 50% and 50% on the layers from the bottom"], "rev-vdW-DF2 with spin–orbit coupling": ["Γ, with 50% and 50% on the layers from the bottom", "0.58 of the way from Γ to K, with 50% and 50% on the layers from the bottom"], "HSE06": ["Γ, with 50% and 50% on the layers from the bottom", "K, with 50% and 50% on the layers from the bottom"]}}, "bridge": {"sites": "midway between the hollows", "energy_over_the_first_hollow_meV_per_cell": {"r²SCAN+rVV10": 19.92, "LDA": 25.9, "HSE06-D3(BJ)": 30.07}, "spacing_A": {"r²SCAN+rVV10": 3.303, "LDA": 3.119}, "upward_force_left_on_the_upper_layer_eV_per_A_per_cell": {"HSE06-D3(BJ)": -0.144}}, "eclipsed": {"sites": "AbA AcA", "energy_over_the_first_hollow_meV_per_cell": {"r²SCAN+rVV10": 80.12, "LDA": 81.59, "HSE06-D3(BJ)": 141.53}, "spacing_A": {"r²SCAN+rVV10": 3.809, "rev-vdW-DF2": 3.724, "optB86b-vdW": 3.73, "LDA": 3.712}, "upward_force_left_on_the_upper_layer_eV_per_A_per_cell": {"HSE06-D3(BJ)": -0.113}}}, "sliding_between_the_hollows": {"methods_agree_on_the_lower_hollow": "yes", "barrier_from_the_lower_hollow_meV_per_cell": {"r²SCAN+rVV10": 20.5, "LDA": 27.31}, "barrier_from_the_lower_hollow_meV_per_A2": {"r²SCAN+rVV10": 2.026, "LDA": 2.802}, "barrier_from_the_higher_hollow_meV_per_cell": {"r²SCAN+rVV10": 10.8, "LDA": 12.82}, "largest_shear_stress_out_of_the_lower_hollow_MPa": {"r²SCAN+rVV10": 453.0, "LDA": 607.0}}, "r²SCAN+rVV10_along_the_long_diagonal": {"shift_from_the_eclipsed_stacking_A": [0.0, 0.987, 1.974, 2.467, 2.96, 3.454, 3.947, 4.934], "energy_meV_per_cell": [80.12, 50.3, 0.0, 9.78, 19.92, 17.02, 9.7, 53.16], "spacing_A": [3.809, 3.544, 3.211, 3.261, 3.303, 3.261, 3.194, 3.557]}, "r²SCAN+rVV10_structure_in_the_first_hollow": {"cell_A": [[2.9605, -1.7092, 0.0], [2.9605, 1.7092, 0.0], [0.0, 0.0, 25.0]], "fractional_positions": {"Te": "0.0000 0.0000 0.2973; 0.3333 0.3333 0.7027", "Mo": "0.3333 0.3333 0.3714; 0.0000 0.0000 0.6286", "Se": "0.0000 0.0000 0.4358; 0.3333 0.3333 0.5642"}}, "run_times": ["r²SCAN+rVV10 relaxation in VASP, 6 runs (3 to 6 atoms): 88 to 250 s each on 8 vCPUs (AMD EPYC, Intel Xeon).", "r²SCAN+rVV10 relaxation in VASP, 6 runs (6 atoms): 214 to 505 s each on 16 vCPUs (AMD EPYC, Intel Xeon).", "r²SCAN+rVV10 single point and bands in VASP, 2 runs (6 atoms): 91 to 109 s each on 16 vCPUs (AMD EPYC).", "r²SCAN+rVV10 single points in VASP, 2 runs (6 atoms): 458 to 683 s each on 8 vCPUs (AMD EPYC).", "rev-vdW-DF2 relaxation in VASP, 10 runs (3 to 6 atoms): 34 to 231 s each on 8 vCPUs (AMD EPYC, Intel Xeon).", "rev-vdW-DF2 single point and bands in VASP, 2 runs (6 atoms): 64 to 109 s each on 8 vCPUs (AMD EPYC).", "rev-vdW-DF2 single point and bands with spin–orbit coupling in VASP, 2 runs (6 atoms): 204 to 226 s each on 16 vCPUs (AMD EPYC, Intel Xeon).", "rev-vdW-DF2 single points in VASP, 2 runs (6 atoms): 209 to 233 s each on 8 vCPUs (AMD EPYC, Intel Xeon).", "optB86b-vdW relaxation in VASP, 10 runs (3 to 6 atoms): 35 to 300 s each on 8 vCPUs (AMD EPYC, Intel Xeon).", "optB86b-vdW single point and bands in VASP, 2 runs (6 atoms): 98 to 213 s each on 8 vCPUs (AMD EPYC).", "optB86b-vdW single points in VASP, 2 runs (6 atoms): 145 to 235 s each on 8 vCPUs (AMD EPYC).", "LDA relaxation in VASP, 10 runs (3 to 6 atoms): 22 to 230 s each on 8 vCPUs (AMD EPYC, Intel Xeon).", "LDA single point and bands in VASP, 2 runs (6 atoms): 56 to 92 s each on 8 vCPUs (AMD EPYC, Intel Xeon).", "LDA single points in VASP, 2 runs (6 atoms): 132 to 154 s each on 8 vCPUs (AMD EPYC, Intel Xeon).", "HSE06-D3(BJ) single point in VASP, 4 runs (6 atoms): 751 to 1,296 s each on 32 vCPUs (AMD EPYC).", "r²SCAN+rVV10 single points with spin in VASP, 2 runs (6 atoms): 372 to 419 s each on 8 vCPUs (AMD EPYC).", "r²SCAN+rVV10 single points of the layers, together and alone, in VASP, 2 runs (6 atoms): 202 to 297 s each on 8 vCPUs (AMD EPYC)."]}